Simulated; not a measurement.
{"formula": "K2TlPu3O12", "space_group": "R-3m", "property": "effective masses", "method": {"name": "r²SCAN without spin–orbit coupling or phonons, as the bare bands' conductivity masses, averaged over each edge's carriers at 300 K", "program": "The DFT code and BoltzTraP2 26.3.1"}, "notes": ["A carrier's mass is the harmonic mean over directions.", "The distance to the next band is the least at one k-point, among the states within 0.1 eV of the edge.", "The masses are averaged over magnetic domains.", "A density-of-states mass is that of one band with both spins which would hold as many carriers.", "The moments are held in their order, which a real crystal may have lost at 300 K. Another order, even of nearly the same energy, can halve or double a heavy mass.", "Values are capped at 50 mₑ. A heavier mass is only rough, and the interpolation's noise can make it far too light.", "In reality an actinide's 5f bands are much changed by spin–orbit coupling and by correlation, which are left out, so the figures for any edge that is made of them are only a rough guide.", "Coordinates of k are in the reciprocal axes of the conventional cell.", "The remaining notes are on the crystal's structure and ground state.", "A partly filled 5f shell has several states in r²SCAN, and a calculation can end in one that is up to 0.1 eV per atom above the lowest, with another gap and another ranking of the magnetic orders.", "r²SCAN puts the filled 5f levels of plutonium too high and the empty ones too low, so the real gap may be much wider than r²SCAN's, as it was by 1.5 to 2 eV in our tests of three dioxides.", "With spin–orbit coupling a gap in r²SCAN is usually too narrow, so it needn't be nearer the real one than the gap without.", "r²SCAN can choose the wrong magnetic order, or give one to a crystal that really has none."], "caution": "Some of these results are doubtful; see the notes after them.", "values": {"electron_mass_mₑ": 2.5, "electron_masses_by_direction_mₑ": {"in the ab plane": 1.6, "along c": "over 50"}, "electron_density_of_states_mass_mₑ": 3.3, "effective_density_of_conduction_states_at_300_K_per_cm3": 1.5e+20, "conduction_bottom_at": "Γ", "distance_to_the_next_conduction_band_of_its_spin_eV": 0.23, "distance_to_the_conduction_bottom_of_the_other_spin_eV": 0.07, "hole_mass_mₑ": 3.5, "hole_masses_by_direction_mₑ": {"in the ab plane": 5.2, "along c": 2.1}, "hole_density_of_states_mass_mₑ": 2.4, "effective_density_of_valence_states_at_300_K_per_cm3": 9.3e+19, "valence_top_at": "zone-boundary point k = (0, 0, 1.5)", "distance_to_the_next_valence_band_of_its_spin_eV": 0.08, "distance_to_the_valence_top_of_the_other_spin_eV": 0.05}, "structure": {"cell": {"a": 7.888, "c": 17.374}, "sites": [["K", "6c", 0, 0, 0.3889], ["Tl", "3a", 0, 0, 0], ["Pu", "9d", 0.5, 0, 0.5], ["O", "18h", 0.1299, 0.8701, 0.1422], ["O", "18h", 0.1313, 0.8687, 0.734]], "relaxed_in": "r²SCAN", "starting_structure": "a calculated one from the Alexandria database"}, "ground_state": {"method": "r²SCAN", "program": "dft", "energy_above_hull_meV_per_atom": 88, "magnetic_order": "ferrimagnetic", "kind_of_order_is_decided_in_this_method": false}, "notes_on_the_results": {"notes": ["Electrons, whose edge lies at Γ: 1.64 mₑ in the ab plane and 34000 along c, with a harmonic mean of 2.45. Their density-of-states mass, that of one band with both spins which would hold as many carriers as all their valleys do, is 3.31 mₑ. At the edge's own wavevector, the next band of its spin lies 0.34 eV higher. Among the states within 0.1 eV of the edge, that vertical distance falls to about 0.23 eV. The other spin's edge lies about 0.07 eV higher.", "HSE06 puts the conduction bottom at zone-boundary point k = (0, 0, 1.5), so the electrons' masses may differ from these.", "The gap of these bands, 1.15 eV, is well under HSE06's, 2.11, so their edges may be other states than the real ones, or have other shapes.", "The remaining notes are on the crystal's structure and ground state.", "The ground state's moments on plutonium are the spins alone, without the orbital moments that spin–orbit coupling brings. The real moments on plutonium, and their order, may be quite different, or they may vanish.", "The magnetic order is undecided, since the lowest states are too close to rank with confidence."], "on_the_method": {"known_error": "We have no test on magnets or on bands as narrow as its holes', whose masses depend strongly on the functional, and whose real carriers often hop as small polarons."}}, "run_times": {"this_property": ["r²SCAN single point with band energies, 4 runs (18 atoms, 196 k-points, spin-polarised): from 78 s (bands at 70 k-points) to 3.0 min (bands at 320 k-points) on 16 vCPUs (Intel Xeon), summing to 8.2 min.", "BoltzTraP2, band interpolation and Boltzmann transport (18 atoms, 16 bands, 279 irreducible k-points): 7 s on 4 vCPUs (AMD EPYC).", "Together these used 2.2 vCPU-hours."]}}